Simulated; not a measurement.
{"material": "amorphous Lu₀.₈Hf₀.₂O₁.₆ on monolayer WS₂", "family": "amorphous insulators on monolayer channels", "design": {"channel": "WS2", "host": "Lu", "guest": "Hf", "share": 0.2, "nitrogen": 0}, "what": "one periodic stack of amorphous Lu₀.₈Hf₀.₂O₁.₆ and monolayer WS₂, with two interfaces", "formula": "Hf8Lu32W12H8O68S24", "method": "A stack is periodic, with one perfect trigonal prismatic sheet of 12 formula units between the two faces of a film of the insulator. The film was melted and quenched alone by the learned potential PET-MAD, with every mass set to 25 u, and four hydrogens on each face, which extra anions balance (two H₂O in an oxide). Restraints kept it within 21 Å, the anions apart, and each hydrogen on an anion near its face. That potential, with D3's dispersion, laid the sheet on the film and set the stack's height. Then r²SCAN+rVV10 relaxed its atoms for up to about eight steps at Γ, and r²SCAN at one other k-point lined up the sheet and the film's middle by the potentials at their atoms. The insulator's edges are medians over 6 cells of the glass alone, which PET-MAD quenched and r²SCAN relaxed. They are from PBE0 with 1/ε∞ of exact exchange, in one snapshot of PET-MAD's zero-point and 300 K vibrations. The sheet is cut from the 2H crystal, as r²SCAN+rVV10 relaxes that. Its edges are the free sheet's in HSE06, each moved as spin–orbit coupling moves r²SCAN's. The code is our DFT code, but for the crystal, the spin–orbit shifts and the glass's ε∞, which are VASP's.", "check_against_measurements": {"summary": "This method failed its check, against 20 barriers for holes by photoemission on MoS₂ and WS₂ of one or more layers. A change of insulator was 1.31 eV off (root mean square), where 0.5 was allowed and predicting no change gives 1.28. The values were 1.0 eV off, and the worst, one each of TiO₂ and ZnO, 2.5 eV. Three changes of channel on silica were 0.95 eV off, against 0.57. Six conduction edges by internal photoemission were from 0.4 eV too low to 1.4 eV too high. These figures are from before hydrogen was tethered to the anions in the melt. The channel's gap, which the barrier for electrons subtracts, is unchecked, as are the density, the permittivity and the bonds.", "properties": {}}, "caveats": ["The barriers rest on the dipoles of the film's faces, which the potential and the assumed amount of hydrogen set, and the standard errors leave that out. The potential feels no long-range field, and nothing keeps a film unpolarised. So a stack's barriers are for the film's middle, between faces whose own can differ by 2 eV. An insulator that is grown on a sheet may meet it quite differently, and its screening of the sheet's gap isn't included.", "A stack has a gap if r²SCAN gives it over 0.3 eV at its one k-point. The others are averaged in, and the mean is unsound if they are the majority.", "By our own rule, a cell is partly crystallised if its cations' strongest Bragg peak is over half a perfect crystal's. Glassy ones have 0.15 to 0.4 of it, and some lie between.", "The hybrid's gaps of these glasses can miss those of real films by about 2 eV either way. Silica's is 9.9 eV against a measured 8.9 (Afanas'ev and Stesmans, 2000).", "The quick quench leaves defects in some films, such as molecules of water, or silicon with under four anions."], "this_stack": {"electron_barrier_ev": 2.741, "hole_barrier_ev": 0.984, "r2scan_gap_at_one_k_point_ev": 1.756}, "mean_of_all_stacks": {"electron_barrier_ev": 2.719, "hole_barrier_ev": 1.005, "percent_with_a_gap": 100.0}, "partly_crystallised": false, "strongest_bragg_peak_of_the_cations": 0.328, "closest_pair_across_without_hydrogen": {"atoms": "S–O", "angstrom": 3.02}, "hydrogens_on_no_anion": 0, "oxygens_with_two_or_more_hydrogens": 0, "quench_ps": 14.4, "structure_from_learned_potential": {"lattice_angstrom": [[10.97, 0.0, 0.0], [-5.485, 9.5, 0.0], [0.0, 0.0, 24.159]], "sites_fractional": [["W", 0.1812, 0.677, 0.065], ["S", 0.8488, 0.3443, 0.9993], ["S", 0.8469, 0.3441, 0.1281], ["W", 0.3476, 0.0094, 0.0646], ["S", 0.0154, 0.6783, 0.0001], ["S", 0.014, 0.6775, 0.1297], ["W", 0.1815, 0.1772, 0.0638], ["S", 0.8484, 0.8438, 0.9996], ["S", 0.8458, 0.843, 0.1287], ["W", 0.3475, 0.5118, 0.0633], ["S", 0.0144, 0.1776, 0.9997], ["S", 0.0154, 0.1763, 0.1286], ["W", 0.5138, 0.8438, 0.064], ["S", 0.1799, 0.5107, 0.9995], ["S", 0.1812, 0.5096, 0.1292], ["W", 0.5161, 0.3446, 0.063], ["S", 0.181, 0.0092, 0.0006], ["S", 0.1812, 0.0113, 0.1292], ["W", 0.6809, 0.6768, 0.064], ["S", 0.3472, 0.3436, 0.9988], ["S", 0.3507, 0.3469, 0.1263], ["W", 0.8483, 0.0102, 0.064], ["S", 0.5152, 0.6782, 0.999], ["S", 0.5145, 0.6778, 0.1283], ["W", 0.681, 0.1774, 0.0635], ["S", 0.347, 0.843, 0.9998], ["S", 0.3486, 0.8438, 0.1296], ["W", 0.8483, 0.5112, 0.0642], ["S", 0.5137, 0.1757, 0.999], ["S", 0.5143, 0.1779, 0.1275], ["W", 0.0137, 0.8435, 0.065], ["S", 0.6828, 0.5117, 0.9989], ["S", 0.6814, 0.5106, 0.1287], ["W", 0.0149, 0.344, 0.0643], ["S", 0.6815, 0.0101, 0.9993], ["S", 0.6822, 0.0118, 0.1279], ["O", 0.573, 0.0079, 0.3518], ["Hf", 0.9151, 0.2911, 0.6236], ["O", 0.8894, 0.5861, 0.4561], ["O", 0.9628, 0.3997, 0.694], ["Lu", 0.1235, 0.79, 0.6138], ["O", 0.2281, 0.6784, 0.6452], ["O", 0.218, 0.2259, 0.7168], ["O", 0.9134, 0.9148, 0.252], ["Lu", 0.8901, 0.5208, 0.7406], ["Lu", 0.3566, 0.472, 0.2801], ["Lu", 0.1178, 0.7161, 0.4375], ["O", 0.3254, 0.2293, 0.8079], ["O", 0.5571, 0.8664, 0.4605], ["Hf", 0.7907, 0.7025, 0.6213], ["Lu", 0.5276, 0.3668, 0.6441], ["O", 0.5802, 0.2272, 0.5905], ["Lu", 0.1586, 0.4947, 0.5238], ["Lu", 0.4173, 0.8282, 0.5445], ["O", 0.8146, 0.3367, 0.3269], ["O", 0.121, 0.3738, 0.6017], ["Lu", 0.6569, 0.4551, 0.2877], ["Lu", 0.1626, 0.1815, 0.6304], ["Lu", 0.315, 0.5313, 0.6447], ["Lu", 0.7094, 0.1329, 0.2872], ["O", 0.5061, 0.5566, 0.816], ["O", 0.894, 0.3864, 0.5528], ["O", 0.3637, 0.2728, 0.4849], ["O", 0.0945, 0.6187, 0.789], ["Lu", 0.7571, 0.0004, 0.4023], ["O", 0.9283, 0.0145, 0.7683], ["O", 0.131, 0.0545, 0.327], ["O", 0.3077, 0.7705, 0.3891], ["Lu", 0.4712, 0.675, 0.4134], ["O", 0.4513, 0.3653, 0.3266], ["Lu", 0.3365, 0.0983, 0.535], ["Lu", 0.7847, 0.4952, 0.5296], ["O", 0.9364, 0.9969, 0.4445], ["O", 0.7405, 0.7962, 0.6922], ["O", 0.2578, 0.911, 0.2797], ["Hf", 0.5041, 0.0682, 0.65], ["O", 0.6612, 0.3282, 0.4706], ["O", 0.8203, 0.6677, 0.307], ["Lu", 0.3654, 0.7926, 0.3005], ["O", 0.0533, 0.7247, 0.7024], ["O", 0.0272, 0.8144, 0.3846], ["O", 0.7012, 0.7944, 0.3732], ["O", 0.2568, 0.2336, 0.2392], ["O", 0.4581, 0.6618, 0.326], ["O", 0.0514, 0.0471, 0.8893], ["O", 0.7592, 0.8345, 0.5756], ["O", 0.4878, 0.0374, 0.5037], ["O", 0.221, 0.5909, 0.2693], ["Lu", 0.9201, 0.9985, 0.5292], ["O", 0.6998, 0.4582, 0.3749], ["O", 0.1222, 0.062, 0.5549], ["O", 0.0348, 0.5014, 0.3976], ["O", 0.5752, 0.5694, 0.2467], ["O", 0.3664, 0.9448, 0.7178], ["O", 0.2273, 0.9403, 0.4671], ["O", 0.3764, 0.6152, 0.5648], ["O", 0.7356, 0.5395, 0.6817], ["O", 0.5805, 0.9009, 0.2499], ["O", 0.7215, 0.1426, 0.6713], ["O", 0.9258, 0.6773, 0.5755], ["O", 0.5401, 0.9133, 0.6188], ["O", 0.3307, 0.1301, 0.6492], ["Lu", 0.7438, 0.9655, 0.6414], ["O", 0.5664, 0.226, 0.2551], ["O", 0.1456, 0.969, 0.7722], ["Lu", 0.4368, 0.9788, 0.4194], ["Lu", 0.4979, 0.3445, 0.4143], ["Lu", 0.3445, 0.1344, 0.2984], ["O", 0.4602, 0.4866, 0.6983], ["Lu", 0.9164, 0.2146, 0.7467], ["Hf", 0.2373, 0.7301, 0.7245], ["Lu", 0.1389, 0.0304, 0.4144], ["O", 0.8242, 0.3258, 0.7906], ["O", 0.3073, 0.5948, 0.734], ["Lu", 0.4444, 0.4795, 0.5222], ["Hf", 0.1092, 0.1169, 0.8151], ["O", 0.8468, 0.077, 0.3245], ["Lu", 0.051, 0.4357, 0.3133], ["O", 0.3307, 0.9398, 0.5918], ["O", 0.3044, 0.5121, 0.4647], ["O", 0.8294, 0.1133, 0.5652], ["O", 0.353, 0.3629, 0.6001], ["O", 0.9291, 0.2654, 0.2424], ["Lu", 0.6956, 0.7762, 0.2831], ["Lu", 0.312, 0.4153, 0.7706], ["O", 0.9917, 0.886, 0.6495], ["Hf", 0.9618, 0.8601, 0.7323], ["Lu", 0.7958, 0.6765, 0.3984], ["Hf", 0.3343, 0.1278, 0.7357], ["Lu", 0.6422, 0.6209, 0.7446], ["Hf", 0.8254, 0.3866, 0.4083], ["O", 0.5814, 0.5644, 0.4481], ["Lu", 0.0276, 0.1354, 0.2743], ["O", 0.0958, 0.2931, 0.8018], ["O", 0.9574, 0.1473, 0.6633], ["O", 0.1867, 0.6938, 0.5211], ["O", 0.3789, 0.1252, 0.3851], ["Lu", 0.6987, 0.1791, 0.5179], ["Lu", 0.035, 0.843, 0.2945], ["O", 0.157, 0.3303, 0.321], ["O", 0.6374, 0.5322, 0.5762], ["O", 0.8019, 0.2021, 0.4403], ["O", 0.8456, 0.6848, 0.7759], ["O", 0.5362, 0.2347, 0.7132], ["H", 0.5744, 0.8952, 0.2101], ["H", 0.9388, 0.3043, 0.2059], ["H", 0.2736, 0.231, 0.2002], ["H", 0.5489, 0.2115, 0.2154], ["H", 0.7848, 0.3069, 0.8271], ["H", 0.1091, 0.5532, 0.8104], ["H", 0.5265, 0.5428, 0.8532], ["H", 0.091, 0.0197, 0.9189]]}, "structure_after_r2scan": {"lattice_angstrom": [[10.97, 0.0, 0.0], [-5.485, 9.5, 0.0], [0.0, 0.0, 24.159]], "sites_fractional": [["W", 0.2209, 0.7063, 0.0583], ["S", 0.8885, 0.3739, 0.9928], ["S", 0.8873, 0.374, 0.1222], ["W", 0.3872, 0.0393, 0.0577], ["S", 0.0547, 0.7071, 0.993], ["S", 0.0539, 0.7067, 0.1232], ["W", 0.2212, 0.2067, 0.0574], ["S", 0.886, 0.8717, 0.9934], ["S", 0.8874, 0.8732, 0.1231], ["W", 0.3876, 0.5406, 0.0579], ["S", 0.0544, 0.2072, 0.9928], ["S", 0.0547, 0.2059, 0.1228], ["W", 0.5545, 0.8734, 0.0578], ["S", 0.2208, 0.5401, 0.993], ["S", 0.2211, 0.5397, 0.1233], ["W", 0.5549, 0.3741, 0.0575], ["S", 0.2211, 0.0397, 0.9929], ["S", 0.2209, 0.0397, 0.1227], ["W", 0.7207, 0.7064, 0.0585], ["S", 0.3878, 0.3741, 0.9925], ["S", 0.389, 0.3745, 0.1222], ["W", 0.8879, 0.0396, 0.0577], ["S", 0.5546, 0.7068, 0.993], ["S", 0.554, 0.7069, 0.1232], ["W", 0.7214, 0.2066, 0.0574], ["S", 0.3873, 0.8726, 0.993], ["S", 0.3876, 0.8733, 0.123], ["W", 0.8877, 0.5407, 0.0577], ["S", 0.5541, 0.2064, 0.9926], ["S", 0.5543, 0.2066, 0.1218], ["W", 0.0537, 0.8732, 0.058], ["S", 0.7213, 0.5409, 0.9928], ["S", 0.721, 0.5395, 0.1232], ["W", 0.0548, 0.3734, 0.058], ["S", 0.7213, 0.0397, 0.9926], ["S", 0.7217, 0.0406, 0.1226], ["O", 0.5596, 0.9985, 0.3523], ["Hf", 0.9031, 0.283, 0.6267], ["O", 0.8815, 0.5761, 0.4586], ["O", 0.9571, 0.3963, 0.6961], ["Lu", 0.111, 0.7807, 0.6156], ["O", 0.2156, 0.669, 0.6479], ["O", 0.2001, 0.2155, 0.7221], ["O", 0.9067, 0.9073, 0.2528], ["Lu", 0.8784, 0.5148, 0.7426], ["Lu", 0.3493, 0.4669, 0.2828], ["Lu", 0.1094, 0.709, 0.4402], ["O", 0.3142, 0.2248, 0.8118], ["O", 0.5529, 0.8632, 0.4617], ["Hf", 0.7773, 0.6928, 0.6244], ["Lu", 0.5161, 0.3571, 0.6481], ["O", 0.5604, 0.2153, 0.593], ["Lu", 0.1495, 0.4887, 0.5275], ["Lu", 0.4061, 0.8204, 0.5487], ["O", 0.8023, 0.3304, 0.3269], ["O", 0.1087, 0.3641, 0.6047], ["Lu", 0.6486, 0.4474, 0.2911], ["Lu", 0.1492, 0.1709, 0.6343], ["Lu", 0.3021, 0.5212, 0.6482], ["Lu", 0.6968, 0.1233, 0.2888], ["O", 0.4924, 0.5432, 0.8207], ["O", 0.8759, 0.3755, 0.5567], ["O", 0.352, 0.2648, 0.4871], ["O", 0.0802, 0.6058, 0.7915], ["Lu", 0.7492, 0.9924, 0.4053], ["O", 0.916, 0.0089, 0.7712], ["O", 0.1225, 0.0495, 0.3299], ["O", 0.3007, 0.763, 0.3925], ["Lu", 0.4627, 0.6693, 0.4165], ["O", 0.4421, 0.359, 0.3288], ["Lu", 0.3299, 0.0938, 0.5386], ["Lu", 0.7701, 0.4856, 0.5316], ["O", 0.9274, 0.9897, 0.4475], ["O", 0.7292, 0.7889, 0.6952], ["O", 0.2489, 0.9054, 0.2823], ["Hf", 0.4903, 0.0582, 0.6533], ["O", 0.6505, 0.3178, 0.4719], ["O", 0.8111, 0.6614, 0.3099], ["Lu", 0.3587, 0.7887, 0.3041], ["O", 0.041, 0.7185, 0.7048], ["O", 0.0183, 0.809, 0.3884], ["O", 0.6917, 0.7861, 0.3759], ["O", 0.2483, 0.2292, 0.2386], ["O", 0.4512, 0.6572, 0.3278], ["O", 0.0461, 0.0355, 0.8925], ["O", 0.7446, 0.8233, 0.5786], ["O", 0.4784, 0.028, 0.5073], ["O", 0.2121, 0.5876, 0.2702], ["Lu", 0.9101, 0.9859, 0.5325], ["O", 0.6906, 0.452, 0.3777], ["O", 0.1128, 0.0525, 0.5583], ["O", 0.0248, 0.4971, 0.3965], ["O", 0.5671, 0.5626, 0.2475], ["O", 0.3529, 0.9353, 0.7216], ["O", 0.2211, 0.9338, 0.4693], ["O", 0.3651, 0.6066, 0.5686], ["O", 0.7223, 0.5313, 0.6856], ["O", 0.5717, 0.8952, 0.2494], ["O", 0.71, 0.1376, 0.6723], ["O", 0.9119, 0.6699, 0.5773], ["O", 0.5263, 0.902, 0.6234], ["O", 0.3177, 0.1217, 0.655], ["Lu", 0.7325, 0.9576, 0.6437], ["O", 0.5557, 0.219, 0.2557], ["O", 0.1325, 0.9631, 0.7755], ["Lu", 0.4283, 0.9724, 0.4226], ["Lu", 0.4892, 0.3368, 0.4176], ["Lu", 0.3353, 0.1293, 0.3011], ["O", 0.4467, 0.4755, 0.7025], ["Lu", 0.9043, 0.2096, 0.7493], ["Hf", 0.2244, 0.7216, 0.7267], ["Lu", 0.1326, 0.0259, 0.4181], ["O", 0.7846, 0.3045, 0.7856], ["O", 0.2984, 0.5902, 0.7379], ["Lu", 0.4323, 0.4703, 0.5259], ["Hf", 0.0976, 0.1123, 0.8168], ["O", 0.8334, 0.0654, 0.3256], ["Lu", 0.0396, 0.4308, 0.3129], ["O", 0.319, 0.9325, 0.5955], ["O", 0.2944, 0.5067, 0.4681], ["O", 0.8223, 0.1047, 0.5674], ["O", 0.341, 0.3522, 0.6036], ["O", 0.9176, 0.2529, 0.2417], ["Lu", 0.687, 0.7698, 0.286], ["Lu", 0.299, 0.4087, 0.7738], ["O", 0.9789, 0.8788, 0.6517], ["Hf", 0.9498, 0.8545, 0.7346], ["Lu", 0.7867, 0.6694, 0.4022], ["Hf", 0.3229, 0.12, 0.74], ["Lu", 0.6298, 0.6144, 0.7483], ["Hf", 0.8168, 0.3795, 0.4095], ["O", 0.5738, 0.5577, 0.4526], ["Lu", 0.017, 0.1271, 0.2774], ["O", 0.0818, 0.2882, 0.8061], ["O", 0.9437, 0.1387, 0.6675], ["O", 0.1756, 0.6876, 0.525], ["O", 0.3706, 0.1193, 0.387], ["Lu", 0.6903, 0.1692, 0.5198], ["Lu", 0.0266, 0.8364, 0.2986], ["O", 0.1465, 0.326, 0.3212], ["O", 0.6241, 0.5221, 0.5801], ["O", 0.7936, 0.1956, 0.4413], ["O", 0.8348, 0.6797, 0.779], ["O", 0.5268, 0.2232, 0.7177], ["H", 0.5576, 0.8816, 0.21], ["H", 0.9326, 0.2938, 0.2054], ["H", 0.2643, 0.2192, 0.2002], ["H", 0.5396, 0.2054, 0.2162], ["H", 0.6839, 0.2548, 0.78], ["H", 0.0993, 0.5425, 0.8124], ["H", 0.5101, 0.5061, 0.8539], ["H", 0.0131, 0.9379, 0.9001]]}, "definitions": "The barrier for holes is the channel's valence edge less the insulator's, and that for electrons is the insulator's conduction edge less the channel's. By our own rule, the glass's valence edge passes over one filled level for every 20 anions, which in oxides usually puts it 0.2 to 0.7 eV under the highest, and with nitrogen can put it further. Its conduction edge passes over up to as many empty levels that are spread over fewer than ten atoms.", "run_times": ["r²SCAN and HSE06 on the channel in our DFT code, 2 runs (3 to 12 atoms): 22 to 28 s each on 16 vCPUs (AMD EPYC, Intel Xeon).", "melt, quench and vibrations of the glass with PET-MAD, 6 runs (104 atoms): 2,492 to 2,646 s each on 4 vCPUs (AMD EPYC).", "r²SCAN relaxation of the glass in our DFT code, 6 runs (104 atoms): 141 to 782 s each on 16 vCPUs (AMD EPYC, Intel Xeon).", "levels of the glass in our DFT code, once with HSE06 and twice with dielectric-dependent PBE0, 6 runs (104 atoms): 577 to 1,160 s each on 16 vCPUs (AMD EPYC, Intel Xeon).", "melt and quench of the film with PET-MAD, 16 runs (116 atoms): 1,221 to 2,185 s each on 4 vCPUs (AMD EPYC, Intel Xeon).", "relaxation of the sheet on the film with PET-MAD and D3, 16 runs (152 atoms): 418 to 865 s each on 4 vCPUs (AMD EPYC).", "r²SCAN+rVV10 relaxation of the stack in our DFT code, 15 runs (152 atoms): 86 to 176 s each on 16 vCPUs (AMD EPYC).", "r²SCAN+rVV10 relaxation of the stack in our DFT code, with no result as it stopped with an error, 2 runs: 186 to 272 s each on 16 vCPUs (AMD EPYC)."]}